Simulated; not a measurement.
{"formula": "K4PtP2S8", "space_group": "P-1", "property": "spin–orbit splittings at the band edges", "method": {"name": "r²SCAN with spin–orbit coupling", "program": "dft", "known_error": "In our tests on 11 semiconductors with no atom heavier than tellurium, r²SCAN's split-off energies were typically 5% under the measured ones (in Carrier and Wei, arXiv:cond-mat/0403409), while its gaps are usually too narrow, and its spin splittings have had only one test against measurement (Sakano et al., arXiv:1205.3005)."}, "notes": ["The bands, and so the gap, were made self-consistent with spin–orbit coupling, with no atom moved.", "The crystal has an inversion, which with time reversal keeps every level twofold, so no band's spins are split.", "Coordinates of k are in the reciprocal axes of the conventional cell.", "The remaining notes are on the crystal's structure and ground state.", "The gap in r²SCAN+rVV10 is typically 20 to 30% too narrow, by our tests."], "values": {"r²SCAN_gap_without_the_coupling_eV": 2.32, "r²SCAN_gap_with_the_coupling_eV": 2.27, "valence_top_at": "zone-boundary point k = (0.5, 0, 0)", "conduction_bottom_at": "zone-boundary point k = (0.5, 0, 0)", "valence_spin_splitting_meV": 0, "valence_spin_splitting_coefficient_α_eV_Å": 0, "conduction_spin_splitting_meV": 0, "conduction_spin_splitting_coefficient_α_eV_Å": 0}, "structure": {"cell": {"a": 6.313, "b": 6.849, "c": 8.941, "alpha": 88.36, "beta": 82.43, "gamma": 84.55}, "sites": [["K", "2i", 0.2486, 0.7849, 0.5294], ["K", "2i", 0.2877, 0.3324, 0.1406], ["Pt", "1a", 0, 0, 0], ["P", "2i", 0.1762, 0.2707, 0.7352], ["S", "2i", 0.1355, 0.8064, 0.1915], ["S", "2i", 0.2446, 0.2618, 0.5084], ["S", "2i", 0.2263, 0.5285, 0.8192], ["S", "2i", 0.3268, 0.0357, 0.8488]], "relaxed_in": "r²SCAN+rVV10", "starting_structure": "a guess, made by putting other elements into another crystal's structure, and relaxing or resizing it with learned potentials"}, "ground_state": {"method": "r²SCAN+rVV10", "program": "dft", "energy_above_hull_meV_per_atom": 0, "magnetic_order": "none"}, "notes_on_the_results": {"notes": ["Without the coupling, neither edge is a threefold level that lies clear of the other bands, so no split-off energy is given."]}, "run_times": {"this_property": ["r²SCAN single point (15 atoms, 24 k-points): 13 s on 4 vCPUs (Intel Xeon).", "r²SCAN single point (15 atoms, 108 k-points): 19 s on 16 vCPUs (Intel Xeon).", "r²SCAN single point with band energies (15 atoms, 24 k-points, bands at 106 k-points): 17 s on 16 vCPUs (Intel Xeon).", "r²SCAN single point with band energies (15 atoms, 24 k-points, bands at 16 k-points): 19 s on 4 vCPUs (Intel Xeon).", "r²SCAN+SOC single point with band energies (15 atoms, 24 k-points, with a search for the band edges over many further k-points): 22 s on 16 vCPUs (Intel Xeon).", "Together these used 18 vCPU-minutes."]}}